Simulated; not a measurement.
{"formula": "Sn2GeSe3", "space_group": "P3m1", "property": "band gap under pressure", "method": {"name": "r²SCAN+rVV10, from cells of slightly less and more volume with the shape and atoms relaxed, at 0 K", "program": "dft", "known_error": "In our tests of r²SCAN on nine mostly stiff crystals without moments, the gap's dE/d ln V was on average 1.0 eV from the measured one and its dE/dP 7 meV per GPa, though a soft crystal's error per GPa can be many times that."}, "notes": ["The remaining notes are on the crystal's structure and ground state.", "The ground state's two gaps alone don't show whether spin–orbit coupling has inverted the bands.", "With spin–orbit coupling a gap in r²SCAN+rVV10 is usually too narrow, unless the bands are inverted, so it needn't be nearer the real one than the gap without."], "caution": "Some of these results are doubtful; see the notes after them.", "structure": {"cell": {"a": 4.112, "c": 10.496}, "sites": [["Sn", "1a", 0, 0, 0], ["Sn", "1b", "1/3", "2/3", 0.3492], ["Ge", "1c", "2/3", "1/3", 0.674], ["Se", "1a", 0, 0, 0.5475], ["Se", "1b", "1/3", "2/3", 0.8512], ["Se", "1c", "2/3", "1/3", 0.1997]], "relaxed_in": "r²SCAN+rVV10", "starting_structure": "a calculated one from the Open Quantum Materials Database"}, "values": {"gap_slope_with_pressure_meV_per_GPa": -71.3, "gap_slope_with_log_volume_eV": 2.44, "least_direct_gap_slope_with_log_volume_eV": 2.58, "hydrostatic_bulk_modulus_GPa": 34.2}, "ground_state": {"method": "r²SCAN+rVV10", "program": "dft", "energy_above_hull_meV_per_atom": 58, "band_gap_eV": 0.27, "band_gap_with_spin_orbit_eV": 0.17, "magnetic_order": "none"}, "notes_on_the_results": {"notes": ["With 1% less and more volume (steps of 0.01 in ln V), and the shape and atoms relaxed, the pressure changes by +0.35 and −0.33 GPa, which is a bulk modulus of 34.2 GPa. Each 1% of volume changes a by 0.13% and c by 0.74%.", "The r²SCAN+rVV10 gap changes by −24 meV when squeezed and by +25 meV when stretched, so dE/d ln V is 2.44 eV and dE/dP is −71.3 meV per GPa.", "The least direct gap changes by −26 meV when squeezed and by +25 meV when stretched, so its dE/d ln V is 2.58 eV and its dE/dP is −75.5 meV per GPa.", "Its elastic constants give a hydrostatic bulk modulus of 31.8 GPa instead, so the modulus and any slopes are rough.", "Spin–orbit coupling may invert the bands, and these values, which leave it out, could then be far off.", "The remaining notes are on the crystal's structure and ground state.", "In r²SCAN+rVV10, a gap as narrow as this crystal's is often half the real one, or less."]}, "run_times": {"this_property": ["r²SCAN+rVV10 relaxation in a fixed cell, 5 runs (6 atoms, 243 k-points): from 8 s (1 step) to 16 s (5 steps) on 16 vCPUs (Intel Xeon), summing to 57 s.", "r²SCAN+rVV10 relaxation in a fixed cell, 2 runs (6 atoms, 243 k-points, 4 steps): 15 to 50 s each on 4 vCPUs.", "r²SCAN+rVV10 single point with band energies, 3 runs (6 atoms, 144 k-points, bands at 126 k-points): 15 s each on 4 vCPUs (AMD EPYC), summing to 45 s.", "Together these used 23 vCPU-minutes."]}}